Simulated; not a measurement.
{"formula": "Ag9GaSe6", "space_group": "P2_13", "property": "spin–orbit splittings at the band edges", "method": {"name": "r²SCAN with spin–orbit coupling", "program": "dft", "known_error": "In our tests on 11 semiconductors with no atom heavier than tellurium, r²SCAN's split-off energies were typically 5% under the measured ones (in Carrier and Wei, arXiv:cond-mat/0403409), while its gaps are usually too narrow, and its spin splittings have had only one test against measurement (Sakano et al., arXiv:1205.3005)."}, "notes": ["The bands, and so the gap, were made self-consistent with spin–orbit coupling, with no atom moved.", "Coordinates of k are in the reciprocal axes of the conventional cell.", "The remaining notes are on the crystal's structure and ground state.", "r²SCAN puts Cu's and Ag's filled d levels too high, so such a compound's gap is typically 0.6 to 1.1 eV too narrow, and can close."], "caution": "Some of these results are doubtful; see the notes after them.", "structure": {"cell": {"a": 11.186}, "sites": [["Ag", "12b", 0.0175, 0.0224, 0.2187], ["Ag", "12b", 0.0742, 0.8833, 0.6793], ["Ag", "12b", 0.0816, 0.617, 0.7107], ["Ga", "4a", 0.7422, 0.7422, 0.7422], ["Se", "4a", 0.2243, 0.2243, 0.2243], ["Se", "4a", 0.6196, 0.6196, 0.6196], ["Se", "4a", 0.9861, 0.9861, 0.9861], ["Se", "12b", 0.115, 0.1236, 0.6501]], "relaxed_in": "r²SCAN", "starting_structure": "a measured one from the Crystallography Open Database"}, "values": {"r²SCAN_gap_without_the_coupling_eV": 0.23, "r²SCAN_gap_with_the_coupling_eV": 0.19, "valence_top_at": "near k = (0.08, 0, 0)", "conduction_bottom_at": "Γ", "valence_spin_splitting_meV": 24, "conduction_spin_splitting_meV": 0, "conduction_spin_splitting_coefficient_α_eV_Å": 0.06}, "ground_state": {"method": "r²SCAN", "program": "dft", "energy_above_hull_meV_per_atom": 0, "magnetic_order": "none"}, "notes_on_the_results": {"notes": ["r²SCAN's gap with the coupling, 0.19 eV, is well under HSE06's, 0.66, which can make the spin splittings many times too large.", "Without the coupling, neither edge is a threefold level that lies clear of the other bands, so no split-off energy is given.", "Spins at the valence edge: the band's two branches lie 24 meV apart. The edge lies 0.047 Å⁻¹ from Γ, where time reversal makes them meet, and 5.0 meV higher than the band there. At Γ the level is fourfold, or nearly, so no one linear coefficient describes it. In the directions that were tried, a step of 0.004 Å⁻¹ parts the two levels nearest the gap as an α of up to 0.18 eV Å would, which doesn't count.", "Spins at the conduction edge: the band's two branches lie within 1 meV of each other. Near Γ they part by 2αk, with a linear coefficient α of 0.06 eV Å in every direction. The spins point towards the point or away from it, in a radial pattern. Their component along any one axis makes up at most 33% of their squared length, with each direction of k weighted by its splitting squared. Rashba's pattern makes up 0% of the spins' squared length, with the same weights."]}, "run_times": {"this_property": ["r²SCAN+SOC single point with band energies (64 atoms, 3×3×3 k-mesh, with a search for the band edges over many further k-points): 21 min on 16 vCPUs (AMD EPYC)."]}}